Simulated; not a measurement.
{"formula": "InGaThCl6", "space_group": "P-31c", "property": "Bader charges", "method": {"name": "r²SCAN+rVV10, with Bader's analysis of the density", "program": "our DFT code", "known_error": "In our tests on over 100 crystals, our DFT code's and VASP's mean charges of an element differed by 0.01 e in the median, and by about 0.3 e at most, in perchlorates, where our DFT code's match a calculation with all the electrons."}, "notes": ["A Bader charge is not an oxidation state: in a salt it's usually smaller, and in an alloy it also counts how the atoms share the space.", "Our own script averages the atoms' charges, and gives any maximum of the density on a bond between two like atoms of a non-metal or metalloid to those atoms.", "The values leave out spin–orbit coupling.", "The remaining notes are on the crystal's structure and ground state.", "The gap of a halide in r²SCAN+rVV10 is typically 25 to 35% too narrow, by our tests."], "structure": {"cell": {"a": 7.508, "c": 12.189}, "sites": [["In", "2b", 0, 0, 0], ["Ga", "2c", "1/3", "2/3", 0.25], ["Th", "2d", "2/3", "1/3", 0.25], ["Cl", "12i", 0.028, 0.3769, 0.627]], "relaxed_in": "r²SCAN+rVV10", "starting_structure": "a calculated one from the Alexandria database"}, "values": {"mean_charges_e": {"In": 0.85, "Ga": 0.77, "Th": 2.61, "Cl": -0.7}, "mean_basin_volumes_Å3": {"In": 31.9, "Ga": 24.0, "Th": 20.3, "Cl": 35.6}}, "ground_state": {"method": "r²SCAN+rVV10", "program": "our DFT code", "energy_above_hull_meV_per_atom": 115, "magnetic_order": "none"}, "notes_on_the_results": {"notes": ["The basins leave out 3% of the cell, where the density is under 0.001 electrons per bohr³."]}, "run_times": {"this_property": ["Our DFT code, r²SCAN+rVV10 single point with Bader charges (18 atoms, 75 k-points): 13 s on 16 vCPUs (Intel Xeon)."]}}